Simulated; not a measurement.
{"formula": "Ba5Nb4O15", "space_group": "P-3m1", "property": "relaxed structure and ground state", "method": {"name": "PBEsol", "program": "dft", "in_general": "The crystal is relaxed with density functional theory in a plane-wave PAW code, using PBEsol, a GGA functional, with spin. DFT starts from a learned potential's guess (PET-MAD or PET-OMat) where that lies near the starting structure, and from the starting structure too where the guess goes far. A few collinear magnetic orders are tried wherever a moment survives, and the relaxation keeps the starting symmetry unless such an order lowers it. All this is at 0 K, for perfectly ordered crystals, without zero-point energy, spin–orbit coupling, a Hubbard U or long-range dispersion forces."}, "structure": {"cell": {"a": 5.767, "c": 11.724}, "sites": [["Ba", "1a", 0, 0, 0], ["Ba", "2d", "1/3", "2/3", 0.2097], ["Ba", "2d", "1/3", "2/3", 0.5703], ["Nb", "2c", 0, 0, 0.3172], ["Nb", "2d", "1/3", "2/3", 0.8948], ["O", "3e", 0.5, 0, 0], ["O", "6i", 0.1649, 0.8351, 0.3881], ["O", "6i", 0.1685, 0.8315, 0.8076]], "relaxed_in": "PBEsol", "starting_structure": "a measured one from the Crystallography Open Database", "before_relaxation": {"space_group": "P-3m1", "cell": {"a": 5.795, "c": 11.788}, "sites": [["Ba", "1a", 0, 0, 0], ["Ba", "2d", "1/3", "2/3", 0.2086], ["Ba", "2d", "1/3", "2/3", 0.5728], ["Nb", "2c", 0, 0, 0.3187], ["Nb", "2d", "1/3", "2/3", 0.8959], ["O", "3e", 0.5, 0, 0], ["O", "6i", 0.163, 0.837, 0.3858], ["O", "6i", 0.1707, 0.8293, 0.8065]]}}, "values": {"volume_Å3_per_atom": 14.07, "density_g_per_cm3": 6.38, "formation_energy_eV_per_atom": -3.019, "band_gap_eV": 2.75, "least_direct_gap_eV": 2.79, "magnetic_order": "none"}, "measured": ["Measured at 298 K: a = 5.795 Å and c = 11.788 Å (Hojamberdiev et al., Dalton Transactions, 2016; COD 7039788). The relaxed volume is 1.5% smaller. In the measured cell, the relaxed fractional coordinates put every atom within 0.04 Å of its measured place."], "notes_on_the_results": {"notes": ["Relaxed Ba₅Nb₄O₁₅: space group P-3m1, 24 atoms in the primitive cell, 14.07 Å³ per atom, 6.38 g/cm³", "Neighbours: Ba1 and Ba2 have 12 O at 2.68 to 2.97 Å [BaO₁₂ cuboctahedron]. Ba3 has 12 O (3 at 2.72, 6 at 2.92 and 3 at 3.23 Å) [BaO₁₂ anticuboctahedron]. Nb1 has 6 O (3 at 1.84 and 3 at 2.23 Å) [NbO₆ octahedron, uneven bonds, angles 82 to 101°]. Nb2 has 6 O (3 at 1.94 and 3 at 2.07 Å) [NbO₆ octahedron, angles 88 to 95°]. O1 has 2 Nb at 2.07 Å (180° apart) and 4 Ba (2 at 2.88 and 2 at 2.97 Å). O2 has 1 Nb at 1.84 Å and 4 Ba (1 at 2.68, 1 at 2.72 and 2 at 2.92 Å). O3 has 2 Nb at 1.94 and 2.23 Å (171° apart) and 4 Ba (1 at 2.81, 2 at 2.89 and 1 at 3.23 Å). The shortest Ba–Nb distance is 3.55 Å and Ba–Ba 3.72 Å.", "Formation energy: −3.019 eV per atom, from bcc Ba (space group Im-3m), bcc Nb (space group Im-3m) and O₂ molecules.", "Magnetism: no moments survive from a start with parallel spins.", "Band gap (PBEsol): 2.75 eV, indirect, from A to Γ. At their nearest, the two edges' k-points lie 0.27 Å⁻¹ apart. The least direct gap is 2.79 eV, at A."]}, "run_times": {"this_calculation": ["PBEsol single point, 2 runs (24 atoms): 9 s (196 k-points) and 14 s (36 k-points, spin-polarised) on 4 vCPUs (AMD EPYC).", "PBEsol relaxation (24 atoms, 36 k-points, 8 steps): 35 s on 4 vCPUs (AMD EPYC).", "PBEsol single point with band energies (24 atoms, 36 k-points, bands at 46 k-points): 5 s on 16 vCPUs (AMD EPYC).", "PBEsol single point with band energies (24 atoms, 36 k-points, bands at 9 k-points): 9 s on 4 vCPUs (AMD EPYC).", "Together these used 5.8 vCPU-minutes."]}}